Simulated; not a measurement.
{"formula": "Ba5Yb8Zn4O21", "space_group": "I4/m", "property": "band gap and magnetic moments under pressure", "method": {"name": "r²SCAN, from cells of slightly less and more volume with the shape and atoms relaxed, at 0 K", "program": "dft", "known_error": "In our tests of r²SCAN on nine mostly stiff crystals without moments, the gap's dE/d ln V was on average 1.0 eV from the measured one and its dE/dP 7 meV per GPa, though a soft crystal's error per GPa can be many times that, and those tests say nothing of a magnet's slopes."}, "notes": ["The slopes leave out spin–orbit coupling, which can change them.", "The remaining notes are on the crystal's structure and ground state.", "r²SCAN binds trivalent Yb too weakly, by about 0.6 eV for each Yb atom beyond its usual error, and divalent YbCl₂ by 0.4, in our tests against measurement. It also puts Yb's filled 4f levels too high, which narrows the gap of a compound of divalent Yb or closes it.", "Beside the open 4f shell of trivalent Ce, Eu or Yb, the gap in r²SCAN usually opens at the 4f levels, and was 4 to 8 times too narrow in our tests on five oxides.", "r²SCAN can choose the wrong magnetic order, or give one to a crystal that really has none."], "caution": "Some of these results are doubtful; see the notes after them.", "structure": {"cell": {"a": 13.624, "c": 5.646}, "sites": [["Ba", "2a", 0, 0, 0], ["Ba", "8h", 0.1403, 0.4644, 0], ["Yb", "8h", 0.1678, 0.7513, 0], ["Yb", "8h", 0.3584, 0.5883, 0], ["Zn", "8h", 0.0411, 0.2497, 0], ["O", "2b", 0, 0, 0.5], ["O", "8h", 0.0383, 0.6294, 0], ["O", "16i", 0.0481, 0.8223, 0.2502], ["O", "16i", 0.1481, 0.2572, 0.2486]], "relaxed_in": "r²SCAN", "starting_structure": "a measured one from the Crystallography Open Database"}, "values": {"gap_slope_with_pressure_meV_per_GPa": null, "gap_slope_with_log_volume_eV": null, "least_direct_gap_slope_with_log_volume_eV": null, "log_moment_slope_with_log_volume": null, "hydrostatic_bulk_modulus_GPa": null}, "ground_state": {"method": "r²SCAN", "program": "dft", "energy_above_hull_meV_per_atom": 0, "band_gap_eV": 0.67, "band_gap_with_spin_orbit_eV": 0.63, "magnetic_order": "antiferromagnetic", "kind_of_order_is_decided_in_this_method": false}, "notes_on_the_results": {"notes": ["Under pressure the energy jumps in a strained cell, as it does where the electrons end in another state, so no slope is given.", "Its elastic constants didn't settle whether the structure is mechanically stable, and these results are for it with its symmetry kept.", "The remaining notes are on the crystal's structure and ground state.", "The magnetic order is undecided, since the lowest states are too close to rank with confidence."]}, "run_times": {"this_property": ["r²SCAN relaxation in a fixed cell (38 atoms, 81 k-points, spin-polarised, 5 steps): 16 min on 16 vCPUs (Intel Xeon).", "r²SCAN relaxation in a fixed cell (38 atoms, 81 k-points, spin-polarised, 9 steps): 65 min on 32 vCPUs (Intel Xeon).", "r²SCAN relaxation in a fixed cell, with its SCF unconverged (38 atoms, 81 k-points, spin-polarised): 12 min on 16 vCPUs (Intel Xeon).", "Together these used 42 vCPU-hours."]}}